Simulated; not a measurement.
{"formula": "KNpO3", "space_group": "Pnma", "property": "effective masses", "method": {"name": "r²SCAN without spin–orbit coupling or phonons, as the bare bands' conductivity masses, averaged over each edge's carriers at 300 K", "program": "The DFT code and BoltzTraP2 26.3.1"}, "notes": ["A carrier's mass is the harmonic mean over directions.", "The distance to the next band is the least at one k-point, among the states within 0.1 eV of the edge.", "A density-of-states mass is that of one band with both spins which would hold as many carriers.", "The moments are held in their order, which a real crystal may have lost at 300 K. Another order, even of nearly the same energy, can halve or double a heavy mass.", "In reality an actinide's 5f bands are much changed by spin–orbit coupling and by correlation, which are left out, so the figures for any edge that is made of them are only a rough guide.", "Coordinates of k are in the reciprocal axes of the conventional cell.", "The remaining notes are on the crystal's structure and ground state.", "A partly filled 5f shell has several states in r²SCAN, and a calculation can end in one that is up to 0.1 eV per atom above the lowest, with another gap and another ranking of the magnetic orders.", "The ground state's moments on neptunium are the spins alone, without the orbital moments that spin–orbit coupling brings. The real moments on neptunium, and their order, may be quite different, or they may vanish.", "r²SCAN puts the filled 5f levels of neptunium too high and the empty ones too low, so the real gap may be much wider than r²SCAN's, as it was by 1.5 to 2 eV in our tests of three dioxides.", "With spin–orbit coupling a gap in r²SCAN is usually too narrow, so it needn't be nearer the real one than the gap without.", "r²SCAN can choose the wrong magnetic order, or give one to a crystal that really has none."], "caution": "Some of these results are doubtful; see the notes after them.", "structure": {"cell": {"a": 6.075, "b": 8.58, "c": 6.084}, "sites": [["K", "4c", 0.0008, 0.25, 0.4991], ["Np", "4a", 0, 0, 0], ["O", "4c", 0.499, 0.25, 0.5218], ["O", "8d", 0.2376, 0.5123, 0.7693]], "relaxed_in": "r²SCAN", "starting_structure": "a calculated one from the Open Quantum Materials Database"}, "values": {"electron_mass_mₑ": 3.0, "electron_masses_by_direction_mₑ": {"along b": 2.2, "along a": 3.4, "along c": 3.7}, "electron_density_of_states_mass_mₑ": 1.9, "effective_density_of_conduction_states_at_300_K_per_cm3": 6.3e+19, "conduction_bottom_at": "Γ", "distance_to_the_next_conduction_band_of_its_spin_eV": 0.0, "distance_to_the_conduction_bottom_of_the_other_spin_eV": 0.46, "hole_mass_mₑ": 11, "hole_masses_by_direction_mₑ": {"along a": 8.8, "along b": 11, "along c": 17}, "hole_density_of_states_mass_mₑ": 11, "effective_density_of_valence_states_at_300_K_per_cm3": 9.6e+20, "valence_top_at": "near k = (0, 0.43, 0.3)", "distance_to_the_next_valence_band_of_its_spin_eV": 0.0, "distance_to_the_valence_top_of_the_other_spin_eV": 1.58}, "ground_state": {"method": "r²SCAN", "program": "dft", "energy_above_hull_meV_per_atom": 18, "magnetic_order": "ferromagnetic"}, "notes_on_the_results": {"notes": ["HSE06 puts the valence top at Γ, so the holes' masses may differ from these.", "The gap of these bands, 0.94 eV, is well under HSE06's, 2.72, so their edges may be other states than the real ones, or have other shapes.", "The interpolation failed our checks on a uniform k-mesh of 200 points, so these masses are from one of 480, with any finer points near the band edges."], "on_the_method": {"known_error": "We have no test on magnets or on bands as narrow as its holes', whose masses depend strongly on the functional, and whose real carriers often hop as small polarons."}}, "run_times": {"this_property": ["r²SCAN single point with band energies, 15 runs (20 atoms, 144 k-points, spin-polarised): from 52 s (bands at 96 k-points) to 2.8 min (bands at 320 k-points) on 16 vCPUs (Intel Xeon), summing to 30 min.", "BoltzTraP2, band interpolation and Boltzmann transport (20 atoms, 16 bands, 526 irreducible k-points): 6 s on 4 vCPUs (AMD EPYC).", "BoltzTraP2, band interpolation and Boltzmann transport (20 atoms, 16 bands, 1,477 irreducible k-points): 98 s on 32 vCPUs (Intel Xeon).", "Together these used 8.8 vCPU-hours."]}}